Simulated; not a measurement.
{"formula": "Sr3CdIrO6", "space_group": "R-3c", "property": "magnetic ground state among collinear orders", "method": {"name": "r²SCAN", "program": "The DFT code, and the DFT code for spin–orbit coupling, in r²SCAN's locally collinear form", "known_error": "On insulators without a U in our tests, it told rightly whether a magnet has a net moment or is an antiferromagnet in 124 of 135, missed measured ordered moments by 0.4 μB on average, and gave an order to 9 of 22 that really have none. Its competing phases and elements may have used one too. Put on one zero, their energies agreed within 0.13 meV per atom in nine of ten, but about one magnetic run in fifty ended in another state."}, "notes": ["The moments are spins alone, and a site's is that within a sphere whose radius is about 0.4 of its atom's shortest bond. That holds only a third to three quarters of a 4d or 5d ion's spin.", "The values with spin–orbit coupling rest on a further run, with no atom moved and the spins started along c. All the others leave it out.", "The ground state's two gaps alone don't show whether spin–orbit coupling has inverted the bands.", "The magnetic orders were compared without spin–orbit coupling, which is strong on Ir, and can change which is lowest."], "caution": "Some of these results are doubtful; see the notes after them.", "structure": {"cell": {"a": 9.629, "c": 11.688}, "sites": [["Sr", "18e", 0.3625, 0, 0.25], ["Cd", "6a", 0, 0, 0.25], ["Ir", "6b", 0, 0, 0], ["O", "36f", 0.0215, 0.1776, 0.3946]], "relaxed_in": "r²SCAN", "starting_structure": "a calculated one from the Materials Project"}, "values": {"magnetic_order": "ferromagnetic", "kind_of_order_is_decided_in_this_method": false, "net_moment_μB_per_formula_unit": 1.0, "magnetisation_T": 0.075, "site_moments_μB": {"Ir": 0.46, "O": [0.07, 0.02]}, "with_spin_orbit": {"sizes_of_spin_moments_μB": {"Ir": 0.07}, "net_spin_moment_μB_per_formula_unit": 0.15}, "without_it_on_the_same_k_points": {"sizes_of_spin_moments_μB": {"Ir": 0.46}, "net_spin_moment_μB_per_formula_unit": 1.0}, "list_of_orders": [{"order": "parallel spins", "energy_meV_per_magnetic_atom": 0}, {"order": "spins opposed in none of the Ir–Ir pairs at 5.84 Å, 2/3 at 5.89 Å and half at 6.76 Å", "energy_meV_per_magnetic_atom": 2.7}, {"order": "spins opposed in none of the Ir–Ir pairs at 5.84 Å, 2/3 at 5.89 Å and all at 6.76 Å", "energy_meV_per_magnetic_atom": 5.5}, {"order": "spins opposed in all of the Ir–Ir pairs at 5.84 Å, 1/3 at 5.89 Å and all at 6.76 Å", "energy_meV_per_magnetic_atom": 7.6}]}, "ground_state": {"method": "r²SCAN", "program": "The DFT code, and the DFT code for spin–orbit coupling, in r²SCAN's locally collinear form", "energy_above_hull_meV_per_atom": 0}, "notes_on_the_results": {"notes": ["By their coarse meshes of k-points, the list's energies can be several meV off.", "The runs in the list of orders may have filled the orbitals otherwise than the ground state, in which case their energies don't measure only the coupling of its spins.", "The magnetic order is undecided, since the lowest states are too close to rank with confidence. One of them has opposed spins and no net moment, and the values are for another.", "This is the lowest state found from 15 collinear starts. The list's distances and energies, per Ir, are from rougher runs with fewer k-points, on one structure close to the final one. With the two compared states relaxed and with the full k-points, the best other state lies 2.7 meV per Ir higher. The list leaves out further states, from +9.1 up.", "Parallel spins gain 26 meV per Ir on leaving the crystal's symmetry, under which the electrons share a degenerate level's orbitals equally. That comes from filling some of those orbitals rather than others, together with the distortion, and mostly from the filling if the atoms hardly move.", "A distortion to a lower symmetry strains the crystal by up to 0.9% and shifts atoms by up to 0.04 Å, which is averaged out in the structure that is given. Before that averaging, Ir has 6 O (2 at 2.01, 2 at 2.02 and 2 at 2.07 Å).", "Without a U, the gap in r²SCAN of a compound with moments on an open d shell can be several times too narrow.", "The two runs' gaps are 0.37 eV with the coupling and 0.09 eV without it. The gap with the coupling is given as it stands, so its difference from the ground state's own gap includes the change of PAW data. With the coupling, single spins ended up to 17° from their starting order and axis, so its changes include that. The spins' common axis was held where it started, and another may be lower in energy.", "With spin–orbit coupling, Ir's spin density can point many ways within each atom, and r²SCAN has no unique form for that. The run with it takes the locally collinear form, which follows the spin's direction at each point. The gap and Ir's spin can depend strongly on that choice, and on the code. The projected form, which is the DFT code's default and takes only the spin along one axis, tends to give narrower gaps, and the multicollinear form wider ones. None is known to be the most accurate.", "The integral of the spin density's size, whatever its direction, is 1.00 μB per formula unit with the coupling and 1.08 without it."]}}